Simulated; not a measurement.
{"formula": "K3Tl4InBr8", "space_group": "R-3m", "property": "refractive index and optical absorption", "method": {"name": "r²SCAN with spin–orbit coupling, by independent particles, with the shift that would give HSE06's gap without the coupling, and without excitons, local fields or phonons", "program": "dft", "known_error": "In our tests it missed 15 measured gaps of compounds of Tl, Pb or Bi by 0.4 eV on average, mostly too low, and eight refractive indices were 4% too high."}, "notes": ["Each transition is smeared by 0.1 eV, which limits how well an onset is placed.", "In our tests on five halides of Tl or Pb, HSE06's gap with the coupling was 0.4 to 1.0 eV narrower than the measured one.", "The remaining notes are on the crystal's structure and ground state.", "Without spin–orbit coupling, the gap in r²SCAN+rVV10 of a halide of Tl or Pb is typically about 10% too narrow.", "With spin–orbit coupling a gap in r²SCAN+rVV10 is usually too narrow, so it needn't be nearer the real one than the gap without."], "structure": {"cell": {"a": 9.278, "c": 22.906}, "sites": [["K", "9d", 0.5, 0, 0.5], ["Tl", "3a", 0, 0, 0], ["Tl", "9e", 0.5, 0, 0], ["In", "3b", 0, 0, 0.5], ["Br", "6c", 0, 0, 0.2478], ["Br", "18h", 0.1655, 0.8345, 0.0853]], "relaxed_in": "r²SCAN+rVV10", "starting_structure": "a calculated one from the Alexandria database"}, "values": {"refractive_index_at_long_wavelengths": 2.03, "electronic_permittivity": 4.13, "refractive_index_at_589_nm": 2.16, "refractive_index_at_589_nm_by_polarisation": {"across c": 2.16, "along c": 2.17}, "birefringence_at_long_wavelengths": 0.007, "birefringence_at_589_nm": 0.008, "abbe_number": null, "onset_of_direct_absorption_at_1_per_μm_eV": 2.46, "onset_above_band_gap_eV": 0.12, "onset_of_direct_absorption_at_10_per_μm_eV": 3.34, "direct_absorption_at_589_nm_per_μm": 0, "efficiency_of_an_ideal_solar_cell_0.5_μm_thick_by_direct_absorption_percent": 12.5}, "ground_state": {"method": "r²SCAN+rVV10", "program": "dft", "energy_above_hull_meV_per_atom": 28, "magnetic_order": "none"}, "notes_on_the_results": {"notes": ["Every transition is moved up by 0.35 eV, which without the coupling would make the least direct gap 2.66 eV, as in HSE06. The coupling narrows r²SCAN's least direct gap by 0.31 eV, to 1.99 eV, which the shift makes 2.34 eV. It narrows r²SCAN's band gap by 0.31 eV, and the same change turns the 2.66 eV in HSE06 into 2.34 eV. The calculated cell is nearly 4 copies of a smaller one, whose bands it folds together, so the least direct gap here may be an indirect gap of that smaller cell.", "The polarisations' onsets lie close together: their spread, from where one reaches 1 per μm to where all do, is 0.01 eV.", "Up to 9 eV, the mean ε₂, smoothed by 0.1 eV, has 5 peaks, of which the lowest in energy and the most prominent are 1.7 at 3.6 eV, 4.5 at 4.7 eV, 6.8 at 5.6 eV and 5.5 at 6.7 eV.", "The mean index rises by 0.1326 from 656 to 486 nm, for an Abbe number of 8.8, which doesn't count, since the crystal absorbs at or near those wavelengths.", "Sunlight (AM1.5G) offers 8.3 mA/cm² above the band gap of 2.34 eV, of which a film 500 nm thick on a mirror, with no reflection at its front, absorbs 6.7. With only the radiative loss of a perfect absorber with that gap, a film's efficiency would be 12.5%.", "Without the coupling, by the same functional and shift, absorption would reach 1 per μm at 2.71 eV, which is 0.05 eV above its band gap of 2.66 eV; the index at 589 nm would be 2.11; a film's efficiency would be 8.4%."]}, "run_times": {"this_property": ["r²SCAN single point, 2 runs (16 atoms): 13 s (16 k-points) and 26 s (4×4×4 k-mesh) on 4 vCPUs (Intel Xeon).", "r²SCAN single point with band energies (16 atoms, 16 k-points, bands at 30 k-points): 6 s on 16 vCPUs (AMD EPYC).", "r²SCAN single point with band energies (16 atoms, 16 k-points, bands at 3 k-points): 14 s on 4 vCPUs (Intel Xeon).", "HSE06 single point with band energies (16 atoms, 16 k-points, bands at 1 k-point): 13 s on 16 vCPUs (AMD EPYC).", "r²SCAN+SOC single point with band energies (16 atoms, 16 k-points, with a search for the band edges over many further k-points): 9 s on 16 vCPUs (AMD EPYC).", "r²SCAN+SOC single point with independent-particle optics (16 atoms, 50 k-points, 1,350-point k-mesh for the optics, 342 bands): 6.8 min on 16 vCPUs (AMD EPYC).", "r²SCAN single point with independent-particle optics (16 atoms, 50 k-points, 1,350-point k-mesh for the optics, 171 bands): 38 s on 16 vCPUs (AMD EPYC).", "r²SCAN single point with independent-particle optics (16 atoms, 3×3×3 k-mesh, 171 bands, k·p interpolation between the k-points): 1.7 min on 4 vCPUs (Intel Xeon).", "Together these used 2.3 vCPU-hours."]}}